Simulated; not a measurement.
{"formula": "AgIn2Sn", "space_group": "P4/mmm", "property": "Mössbauer parameters", "of": {"nucleus": "119Sn"}, "method": {"name": "r²SCAN", "program": "dft", "known_error": "In our tests its isomer shifts missed 27 measured ones by 0.12 mm/s on average, and its splittings were typically a quarter off, and too large for tin(II)."}, "notes": ["The parameters are for atoms at rest. Velocities are for the γ ray of 23.87 keV. The splitting has the sign of eQVzz, for the excited level's tabulated quadrupole moment Q of −132 mb (Stone, IAEA, INDC(NDS)-0833, 2021).", "The isomer shift is against CaSnO₃ or SnO₂, from the density at the nucleus by a straight line that is fitted to the measured shifts of 27 sites. How well it ranks similar crystals hasn't been tested.", "Spin–orbit coupling is left out, which can move the gradients at and beside In and Sn. In our tests it moved some heavy elements' by next to nothing, and Bi's in Bi₂Se₃ by over half.", "The remaining notes are on the crystal's structure and ground state.", "r²SCAN puts grey tin, the reference for Sn, about 0.1 eV per atom too far below white tin, the metal (against the real difference in Mehl et al., arXiv:2010.07168). So a metal's formation energy can be about 0.1 eV too high for each Sn atom, as our fit to measured intermetallics also finds, with a wide scatter. That changes its energy above the hull only where elemental Sn is a competing phase."], "structure": {"cell": {"a": 3.241, "c": 8.982}, "sites": [["Ag", "1a", 0, 0, 0], ["In", "2h", 0.5, 0.5, 0.2183], ["Sn", "1b", 0, 0, 0.5]], "relaxed_in": "r²SCAN", "starting_structure": "a calculated one from the Alexandria database"}, "values": {"sites": {"Sn": {"isomer_shift_mm_per_s": 2.92, "quadrupole_splitting_mm_per_s": -0.39, "Vzz_1e21_V_per_m2": 4.75, "asymmetry": 0, "Vzz_axis": "along c"}}}, "ground_state": {"method": "r²SCAN", "program": "dft", "energy_above_hull_meV_per_atom": 120, "magnetic_order": "none"}, "notes_on_the_results": {"notes": ["By Löwdin's projections, Sn's valence shell holds 1.63 s and 2.21 p electrons, of which the p orbital along the axis of Vzz holds 0.70 electrons, and the two across it 0.76 each on average. These counts move charge from anions to cations, so they compare only between sites with like neighbours, and to about 0.03 electron. In our tests an imbalance of under 0.2 electron followed the gradient poorly. In a few test crystals an s electron was worth about +3.6 mm/s of shift, and a p electron −0.4."]}, "run_times": {"this_property": ["r²SCAN single point with electric field gradients (4 atoms, 10,368 k-points): 15 s on 16 vCPUs (AMD EPYC).", "r²SCAN single point with electric field gradients (4 atoms, 4,056 k-points): 25 s on 4 vCPUs (AMD EPYC).", "r²SCAN single point (4 atoms, 2,250 k-points): 22 s on 4 vCPUs (AMD EPYC).", "Together these used 7.1 vCPU-minutes."]}}